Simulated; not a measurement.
{"material": "amorphous SiO₂/largely crystalline HfO₂ with an oxide layer of 75% Li and 25% Al", "family": "dipole layers between amorphous silica and largely crystalline hafnia", "design": {"dopant": "Al", "codopant": "Li", "share": 75}, "added_cations_1e14_per_cm2": {"Al": 1.81, "Li": 5.44}, "method": "Learned potentials made this structure. NEP89 quenched the two films, and PET-MAD relaxed them, and then, with every mass set to 25 u, melted the middle of the stack at 5000 K, held it at 3200 K for 4.5 ps, cooled it to 1400 K in 9 ps and then to 100 K, and relaxed it. r²SCAN at 500 eV (PAW, Γ point, dipole correction) then relaxed it for up to 12 steps, towards 0.12 eV/Å. Atoms tagged 0 stayed where the potentials put them, and those tagged 2 moved as one body. The undoped stacks' and crystalline oxides' values were calculated beforehand in the DFT code, with the same PAW files. A threshold shift is the vacuum step of a blank, which is the same stack with a layer of HfO₂, less this stack's.", "check_against_measurements": "This method missed its check: for six elements, differences between mean shifts were 0.32 V off, where 0.25 was allowed and predicting no change gives 0.44. That supports a large change's direction, and not its size. The other quantities are unchecked. Measured with Al alone, in other stacks: +40 mV for each 10¹⁴/cm² (Suarez-Segovia et al., IEEE Electron Device Letters), and +0.12 V for 0.56 nm of its oxide (Zheng et al., IEEE Transactions on Electron Devices, 2022). No measured shift was compared for Li.", "limits": "There is no silicon channel, gate metal or fixed charge, and the layer was put at the interface by hand. The potentials have no explicit long-range electrostatics. PET-MAD's energies favour large dipoles more than r²SCAN's do, so it probably exaggerates differences between layers. The slab's free faces can set its gap. The melt's height is fixed by an assumed volume for each oxide, which the added thickness mostly repeats.", "note": "This is one small glass. Its step scatters from glass to glass by 0.6 to 1.2 V, depending on the layer, so only the mean of many is a prediction. A state's shares are as the DFT code divides it among the atoms, and another division would give other shares.", "zero_of_the_shifts": "The blank only adds HfO₂ to HfO₂, which should shift nothing, yet its vacuum step lies 0.26 ± 0.05 V from that of the stack with no layer, for an unknown cause. So the zero of these shifts is unsure by about that much, and those from the blank were mostly more negative than the measured ones.", "threshold_shift_of_all_cells_V": {"mean": -0.633, "standard_error": 0.081, "cells": 126, "mean_from_the_stack_with_no_layer": -0.372}, "r2SCAN": {"vacuum_step_hafnia_less_silica_eV": -1.313, "slab_gap_eV": 3.939, "highest_filled_state_shares": {"Si": 0.03, "O": 0.94, "Hf": 0.0, "Li": 0.03, "Al": 0.0}, "lowest_empty_state_shares": {"Si": 0.0, "O": 0.39, "Hf": 0.6, "Li": 0.0, "Al": 0.0}, "threshold_shift_V": -0.303, "largest_force_left_eV_per_angstrom": 0.1, "dopants": {"Al": {"effective_coordination_number": 3.8, "oxygen_bond_angstrom": 1.756, "share_of_its_oxygens_on_Si": 0.67, "share_of_its_oxygens_on_Hf": 0.33}, "Li": {"effective_coordination_number": 2.81, "oxygen_bond_angstrom": 1.931, "share_of_its_oxygens_on_Si": 0.57, "share_of_its_oxygens_on_Hf": 0.64}}, "Si_O_Si_bridges": 40, "oxygens_on_one_Si": 16, "O_O_bonds": 0}, "structure_from_the_learned_potentials": {"cell_angstrom": [10.5, 10.5, 28.0], "elements": "Si O Si O O O O O O Si O O O O Si Si O Si O Si O O O O Si O Si Si O O Si O O Si Si Si O O O Si O Si O O O Si Si Si Si O O O O O O O O O O O Si Si O O Si O O Si O O O O Hf O O O O O O O O O O O Hf Hf Hf O Hf O O O O O Hf Hf O O Hf O Hf O O O Hf O O O O Hf Hf O O Hf O O O O Hf Hf O O Hf Hf O O Hf O O Hf O O O Hf Hf O O O Hf O Hf O Hf O O Li Al Li Li O Al Li Li O Li O O O", "tags": "11101010110010101110000110000110000010011010110111100110111000100001110011112122211211121222111221212222121122212221211121121112211112211221222211111111111111", "positions_angstrom": [[3.902, 9.164, 11.176], [10.365, 0.929, 10.426], [3.969, 8.512, 14.161], [9.895, 1.526, 6.398], [3.025, 2.217, 12.893], [2.95, 8.216, 5.676], [2.416, 8.914, 14.249], [3.954, 6.67, 9.1], [6.478, 1.208, 12.287], [7.387, 10.384, 11.812], [7.539, 0.433, 5.629], [5.524, 9.154, 5.601], [1.129, 7.031, 12.253], [8.316, 4.594, 8.041], [6.187, 10.154, 15.51], [4.426, 3.384, 8.924], [1.046, 3.988, 13.171], [7.013, 5.272, 8.85], [2.012, 2.324, 10.585], [0.412, 2.685, 6.941], [1.203, 8.597, 7.587], [1.874, 0.763, 8.565], [1.94, 2.366, 6.524], [6.398, 6.814, 8.489], [7.843, 5.157, 11.957], [10.326, 4.081, 6.376], [7.068, 9.426, 6.071], [8.041, 10.284, 8.67], [0.317, 2.795, 8.57], [5.145, 8.601, 10.245], [1.581, 2.535, 13.657], [9.375, 7.399, 7.621], [2.1, 6.208, 7.17], [9.219, 7.242, 6.004], [4.06, 9.236, 6.33], [2.875, 1.327, 7.375], [8.164, 2.028, 14.316], [3.12, 4.274, 8.595], [8.546, 5.795, 5.679], [7.098, 2.494, 13.093], [4.223, 8.302, 12.54], [1.636, 7.568, 6.397], [4.271, 7.239, 15.132], [5.764, 4.244, 8.57], [7.528, 5.401, 10.365], [3.382, 1.898, 11.328], [8.265, 1.59, 6.506], [5.08, 7.775, 8.827], [1.33, 7.449, 10.679], [4.474, 2.834, 10.501], [7.545, 10.252, 10.179], [0.289, 7.352, 5.471], [3.415, 0.221, 6.331], [9.3, 5.716, 12.425], [2.463, 8.6, 10.654], [9.588, 9.929, 8.335], [6.772, 5.989, 12.801], [3.796, 0.281, 11.247], [8.811, 0.376, 12.391], [7.849, 1.303, 8.085], [10.303, 8.498, 8.384], [2.657, 5.803, 8.645], [1.586, 6.104, 9.826], [7.112, 9.356, 7.703], [8.732, 4.411, 6.497], [4.313, 8.902, 7.882], [8.168, 8.371, 5.47], [0.939, 1.656, 9.564], [0.431, 1.404, 13.419], [0.018, 8.158, 9.993], [4.19, 2.051, 8.021], [7.878, 3.098, 6.005], [1.283, 1.53, 16.901], [6.123, 3.374, 14.011], [0.712, 2.988, 18.186], [0.753, 5.513, 18.823], [0.756, 4.3, 22.53], [7.667, 0.072, 18.851], [4.257, 4.301, 22.53], [0.757, 9.55, 22.53], [9.509, 1.891, 20.52], [2.812, 0.181, 16.91], [3.146, 2.63, 17.604], [7.757, 9.548, 22.529], [6.271, 8.792, 18.73], [3.958, 6.901, 17.11], [6.096, 4.857, 18.151], [4.258, 9.549, 22.53], [2.629, 9.45, 18.514], [6.008, 9.866, 20.71], [6.006, 1.893, 20.52], [9.508, 9.866, 20.709], [7.726, 9.892, 15.206], [6.481, 4.813, 16.192], [2.382, 4.255, 18.466], [2.506, 8.399, 22.101], [4.254, 7.109, 22.468], [0.66, 6.527, 14.652], [9.508, 3.149, 22.102], [0.76, 10.427, 18.783], [4.258, 5.734, 21.0], [7.759, 4.3, 22.53], [7.76, 7.107, 22.47], [4.259, 1.859, 22.477], [9.375, 9.728, 18.08], [2.507, 4.618, 20.712], [9.563, 5.42, 16.825], [1.748, 2.49, 15.276], [9.508, 4.613, 20.708], [6.008, 3.149, 22.103], [9.508, 8.398, 22.101], [10.1, 0.49, 16.378], [0.757, 7.107, 22.474], [4.259, 0.487, 21.004], [2.502, 7.145, 20.516], [4.186, 5.309, 18.789], [0.758, 1.858, 22.476], [5.846, 2.856, 17.732], [0.641, 6.606, 16.731], [9.434, 0.28, 14.356], [2.509, 1.896, 20.522], [4.27, 0.219, 18.992], [7.037, 2.92, 15.906], [2.507, 3.151, 22.105], [4.21, 8.208, 18.692], [8.083, 8.178, 18.422], [4.607, 1.312, 17.406], [6.009, 4.616, 20.712], [6.008, 7.142, 20.518], [9.515, 4.166, 18.333], [7.848, 5.254, 18.925], [10.079, 8.998, 13.647], [8.546, 2.921, 17.191], [7.759, 0.484, 21.003], [0.757, 5.736, 21.0], [2.5, 5.418, 16.84], [5.704, 9.704, 17.002], [7.758, 1.857, 22.472], [0.759, 0.486, 21.003], [10.099, 8.235, 16.931], [7.76, 5.733, 21.001], [9.511, 7.142, 20.518], [6.007, 8.399, 22.1], [2.509, 9.87, 20.713], [5.047, 9.659, 14.498], [5.932, 5.25, 14.287], [1.0, 8.066, 13.805], [8.28, 7.843, 13.2], [9.77, 1.952, 11.85], [7.045, 8.96, 12.388], [0.359, 5.542, 13.146], [10.196, 9.991, 11.467], [8.138, 6.749, 17.267], [2.201, 7.949, 17.256], [6.005, 7.536, 11.999], [5.974, 6.869, 17.595], [7.923, 3.493, 12.089], [5.81, 1.256, 15.703]]}, "structure_after_r2SCAN": {"cell_angstrom": [10.5, 10.5, 28.0], "elements": "Si O Si O O O O O O Si O O O O Si Si O Si O Si O O O O Si O Si Si O O Si O O Si Si Si O O O Si O Si O O O Si Si Si Si O O O O O O O O O O O Si Si O O Si O O Si O O O O Hf O O O O O O O O O O O Hf Hf Hf O Hf O O O O O Hf Hf O O Hf O Hf O O O Hf O O O O Hf Hf O O Hf O O O O Hf Hf O O Hf Hf O O Hf O O Hf O O O Hf Hf O O O Hf O Hf O Hf O O Li Al Li Li O Al Li Li O Li O O O", "tags": "11101010110010101110000110000110000010011010110111100110111000100001110011112122211211121222111221212222121122212221211121121112211112211221222211111111111111", "positions_angstrom": [[3.928, 9.178, 11.105], [10.381, 0.92, 10.408], [3.99, 8.604, 14.083], [9.895, 1.526, 6.398], [3.066, 2.219, 12.864], [2.95, 8.216, 5.676], [2.438, 9.011, 14.185], [3.954, 6.67, 9.1], [6.481, 1.277, 12.242], [7.376, 10.44, 11.795], [7.539, 0.433, 5.629], [5.524, 9.154, 5.601], [1.186, 7.105, 12.216], [8.316, 4.594, 8.041], [6.219, 10.249, 15.379], [4.426, 3.384, 8.924], [1.168, 4.084, 13.118], [7.009, 5.28, 8.823], [2.032, 2.325, 10.57], [0.412, 2.685, 6.941], [1.203, 8.597, 7.587], [1.874, 0.763, 8.565], [1.94, 2.366, 6.524], [6.386, 6.802, 8.412], [7.913, 5.222, 11.896], [10.326, 4.081, 6.376], [7.068, 9.426, 6.071], [8.041, 10.284, 8.67], [0.317, 2.795, 8.57], [5.181, 8.591, 10.208], [1.631, 2.608, 13.599], [9.375, 7.399, 7.621], [2.1, 6.208, 7.17], [9.219, 7.242, 6.004], [4.06, 9.236, 6.33], [2.875, 1.327, 7.375], [8.204, 2.117, 14.226], [3.12, 4.274, 8.595], [8.546, 5.795, 5.679], [7.124, 2.572, 13.016], [4.225, 8.326, 12.476], [1.636, 7.568, 6.397], [4.325, 7.344, 15.051], [5.764, 4.244, 8.57], [7.539, 5.492, 10.324], [3.407, 1.9, 11.301], [8.265, 1.59, 6.506], [5.086, 7.761, 8.797], [1.358, 7.487, 10.64], [4.49, 2.852, 10.494], [7.536, 10.258, 10.17], [0.289, 7.352, 5.471], [3.415, 0.221, 6.331], [9.395, 5.726, 12.334], [2.496, 8.628, 10.558], [9.588, 9.929, 8.335], [6.891, 6.087, 12.773], [3.832, 0.292, 11.187], [8.809, 0.435, 12.342], [7.849, 1.303, 8.085], [10.303, 8.498, 8.384], [2.657, 5.803, 8.645], [1.584, 6.121, 9.815], [7.112, 9.356, 7.703], [8.732, 4.411, 6.497], [4.313, 8.902, 7.882], [8.168, 8.371, 5.47], [0.949, 1.66, 9.558], [0.444, 1.518, 13.356], [0.022, 8.174, 9.988], [4.19, 2.051, 8.021], [7.878, 3.098, 6.005], [1.342, 1.616, 16.836], [6.157, 3.472, 13.924], [0.781, 3.114, 18.085], [0.834, 5.64, 18.693], [0.848, 4.426, 22.396], [7.748, 0.201, 18.712], [4.35, 4.426, 22.396], [0.849, 9.675, 22.396], [9.601, 2.017, 20.386], [2.89, 0.278, 16.788], [3.199, 2.718, 17.512], [7.849, 9.674, 22.395], [6.34, 8.916, 18.602], [4.022, 7.004, 17.026], [6.18, 4.987, 18.025], [4.351, 9.674, 22.396], [2.723, 9.566, 18.395], [6.1, 9.992, 20.576], [6.098, 2.019, 20.386], [9.601, 9.991, 20.575], [7.758, 9.974, 15.087], [6.591, 4.946, 16.079], [2.459, 4.359, 18.341], [2.599, 8.524, 21.967], [4.346, 7.234, 22.334], [0.707, 6.618, 14.586], [9.6, 3.275, 21.968], [0.858, 10.569, 18.659], [4.35, 5.86, 20.866], [7.852, 4.425, 22.396], [7.852, 7.233, 22.336], [4.351, 1.985, 22.343], [9.449, 9.84, 17.989], [2.599, 4.744, 20.578], [9.635, 5.521, 16.702], [1.805, 2.563, 15.213], [9.601, 4.739, 20.574], [6.1, 3.274, 21.969], [9.601, 8.524, 21.967], [10.154, 0.584, 16.288], [0.85, 7.233, 22.34], [4.351, 0.612, 20.87], [2.594, 7.27, 20.382], [4.262, 5.421, 18.667], [0.851, 1.984, 22.342], [5.875, 2.995, 17.577], [0.716, 6.702, 16.657], [9.479, 0.37, 14.283], [2.602, 2.022, 20.388], [4.371, 0.344, 18.862], [7.086, 3.037, 15.81], [2.6, 3.276, 21.971], [4.293, 8.326, 18.592], [8.145, 8.293, 18.304], [4.663, 1.414, 17.258], [6.101, 4.742, 20.578], [6.101, 7.268, 20.384], [9.584, 4.278, 18.204], [7.928, 5.372, 18.8], [10.104, 9.077, 13.563], [8.608, 3.025, 17.084], [7.851, 0.61, 20.869], [0.849, 5.861, 20.866], [2.574, 5.517, 16.723], [5.744, 9.809, 16.875], [7.85, 1.983, 22.338], [0.851, 0.612, 20.869], [10.184, 8.334, 16.855], [7.852, 5.859, 20.867], [9.603, 7.267, 20.384], [6.1, 8.525, 21.966], [2.601, 9.996, 20.579], [5.054, 9.774, 14.383], [5.986, 5.351, 14.221], [1.027, 8.157, 13.741], [8.285, 7.899, 13.18], [9.786, 1.983, 11.784], [7.032, 9.024, 12.386], [0.44, 5.618, 13.087], [10.124, 9.963, 11.394], [8.203, 6.878, 17.113], [2.276, 8.054, 17.17], [6.03, 7.578, 11.951], [6.042, 6.983, 17.483], [7.938, 3.556, 11.994], [5.873, 1.353, 15.573]]}, "run_times": ["melt and quench of 2 cells with the learned potential PET-MAD, 64 runs (158 atoms): 1,994 to 8,509 s each on 4 vCPUs (AMD EPYC, Intel Xeon).", "r²SCAN relaxation, 126 runs (158 atoms): 89 to 1,089 s each on 16 vCPUs (AMD EPYC, Intel Xeon).", "HSE06 single point, 4 runs (158 atoms): 384 to 628 s each on 16 vCPUs (AMD EPYC, Intel Xeon)."]}